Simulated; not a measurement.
{"formula": "MgHf2Zn3", "space_group": "P4/mmm", "property": "surface energy and work function", "of": {"face": "(1 0 1)", "terminations": ["HfZn, with HfZn at 0.98 Å beneath it as cut", "MgZn, with HfZn at 0.99 Å beneath it as cut"]}, "method": {"name": "r²SCAN on a slab", "program": "dft", "known_error": "In our r²SCAN tests, work functions were 0.2 eV too low on average and up to 0.7 (37 faces of 16 crystals), and five elements' mean surface energies within 21% of measurement; compounds' are untested."}, "notes": ["The surface stress is rough: in our test on one face of a metal, it went from 0.8 to 1.9 N/m with the mesh and the thickness.", "The slab's two sides differ, so its energy and stress are their means, and any pair of numbers is in the order of the terminations.", "The slab is bare and stoichiometric. A learned potential (PET-OMat) chose its cut and starting positions, from which r²SCAN relaxed it, with its middle held. A reconstruction may have been missed, and no other thickness was tried.", "The values leave out spin–orbit coupling."], "values": {"mean_surface_energy_J_per_m2": 1.71, "work_function_eV": [4.1, 3.96], "mean_tensile_surface_stress_averaged_over_directions_N_per_m": 1.6, "outer_atoms_move_out_from_slab_middle_A": [{"Hf": -0.17, "Zn": 0.06}, {"Mg": -0.01, "Zn": 0.0}]}, "structure": {"cell": {"a": 3.06, "c": 11.201}, "sites": [["Mg", "1a", 0, 0, 0], ["Hf", "2g", 0, 0, 0.3301], ["Zn", "1d", 0.5, 0.5, 0.5], ["Zn", "2h", 0.5, 0.5, 0.161]], "relaxed_in": "r²SCAN", "starting_structure": "a calculated one from the Alexandria database", "slab": {"atoms": 30, "thickness_A": 14.8, "surface_cell": {"a": 3.06, "b": 11.61, "gamma": 90.0}}}, "ground_state": {"method": "r²SCAN", "program": "dft", "energy_above_hull_meV_per_atom": 57, "magnetic_order": "none"}, "notes_on_the_results": {"notes": ["The cut breaks 22.5 Hf–Zn (2.88 Å), 11.3 Mg–Zn (2.82 Å), 8.4 Zn–Zn (3.06 Å), 5.6 Hf–Hf (3.06 Å) and 2.8 Mg–Mg (3.06 Å) bonds per nm², for the two new faces together.", "Another cut of this face gives 1.72 J/m², as the mean of its two sides.", "Another cut of this face gives 1.73 J/m²."]}, "run_times": {"this_property": ["The learned potential PET-OMat, first guess at the structure, which DFT may not use (6 atoms): 15 s on 4 vCPUs (AMD EPYC).", "The learned potential PET-OMat, screening and relaxations of candidate slabs, 3 runs (at most 112 atoms): from 55 s (1 face) to 3.6 min (14 faces) on 16 vCPUs, summing to 5.6 min.", "r²SCAN relaxation in a fixed cell (6 atoms, 144 k-points, cell with vacuum, 4 steps): 23 s on 4 vCPUs (Intel Xeon).", "r²SCAN relaxation in a fixed cell, 5 runs (cell with vacuum): from 53 s (30 atoms, 48 k-points, 5 steps) to 77 s (60 atoms, 24 k-points, 5 steps) on 16 vCPUs (AMD EPYC), summing to 5.2 min.", "r²SCAN single point, 4 runs (6 atoms): from 40 s (1,944 k-points) to 93 s (1,980 k-points) on 4 vCPUs (Intel Xeon), summing to 3.9 min.", "r²SCAN single point, 6 runs: from 21 s (12 atoms, 1,188 k-points) to 72 s (30 atoms, 90 k-points, cell with vacuum) on 16 vCPUs, summing to 5.4 min.", "Together these used 4.6 vCPU-hours.", "These runs were for 6 cuts of its faces together."]}}